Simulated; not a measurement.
{"formula": "BaTiCuAs2", "space_group": "I-4m2", "property": "orbital make-up of the electronic states", "method": {"name": "r²SCAN, with Löwdin's projections of the states", "program": "our DFT code", "known_error": "In our tests on 61 crystals, our DFT code and VASP agreed within 0.05 eV on a centre and 1 point on a share nine times in ten, but another choice of orbitals often changes a share by 10 to 60% of itself, and typically moves a centre by 0.1 eV, or by 0.3 for an early metal's d and 0.7 for a metal's p."}, "notes": ["Our DFT code projects the states on free atoms' orbitals, made orthogonal by Löwdin's method, and our own script averages over energy, so counts and shares are approximate.", "A shell's centre is the mean energy of the middle 80% of its filled states, over all its element's atoms, and its marks are the means around their 10% and 90% points. Its count includes its share of the bonds, so a formally empty shell has one too.", "Energies are from the Fermi level, and states are counted down to −12 eV, or −17 for Ba 5p, Ti 3d, As 4s and As 4p. A shell may have gaps between its marks, so its centre is a mean and needn't be a level. Weight in a distant band can pull a mark far out, and the centre too.", "Densities of states are of both spins, and are converged to about 5%, except beside narrow peaks and in dips. Those at the Fermi level are averaged over about 0.1 eV, so beside a steep edge they take in its tail.", "The rest of the states lies in shells that aren't named, such as most elements' outer s, or in no orbital, as between the atoms. Most metals' empty p shells aren't projected on, so their neighbours' counts and shares take in part of that weight.", "The empty d shell of Ba is projected on for the shares, and not for the counts.", "The d shell of Ba is wide enough to take in part of the neighbours' states, so its weight at the Fermi level can be too high.", "These states are calculated without spin–orbit coupling, which would split Ba 5p.", "The remaining notes are on the crystal's structure and ground state.", "r²SCAN can give a metal moments that are too large, or that the real one lacks, and can choose the wrong order."], "caution": "The crystal's structure or ground state is in some doubt; see the notes after the results.", "values": {"filled_shells": {"Ba 5p": {"electrons_per_atom": 6.0, "centre_eV": -14.59, "lower_mark_eV": -14.9, "upper_mark_eV": -13.9}, "Ti 3d": {"electrons_per_atom": 3.0, "centre_eV": -2.35, "lower_mark_eV": -6.0, "upper_mark_eV": -0.2}, "Cu 3d": {"electrons_per_atom": 9.7, "centre_eV": -3.58, "lower_mark_eV": -4.5, "upper_mark_eV": -2.2}, "As 4s": {"electrons_per_atom": 1.7, "centre_eV": -11.55, "lower_mark_eV": -12.2, "upper_mark_eV": -8.9}, "As 4p": {"electrons_per_atom": 4.3, "centre_eV": -3.52, "lower_mark_eV": -5.3, "upper_mark_eV": -1.8}}, "states_at_the_fermi_level_per_eV_per_atom": 0.59, "mean_states_per_eV_per_atom_in_ranges_from_the_fermi_level": {"−1.5 to 0 eV": 0.19, "−0.3 to 0 eV": 0.45, "0 to 0.3 eV": 0.61, "0 to 1.5 eV": 0.86}, "shares_at_the_fermi_level_percent": {"Ti 3d": 63, "Ba 5d": 19, "As 4p": 8, "Cu 3d": 3, "As 4s": 1, "the rest": 7}, "states_at_the_fermi_level_per_eV_per_atom_of_its_element": {"Ba 5d": 0.56, "Ti 3d": 1.86, "Cu 3d": 0.078, "As 4s": 0.011, "As 4p": 0.11}}, "structure": {"cell": {"a": 4.083, "c": 13.544}, "sites": [["Ba", "2a", 0, 0, 0], ["Ti", "2c", 0, 0.5, 0.25], ["Cu", "2d", 0, 0.5, 0.75], ["As", "4e", 0, 0, 0.3575]], "relaxed_in": "r²SCAN", "starting_structure": "a calculated one from the Alexandria database"}, "ground_state": {"method": "r²SCAN", "program": "our DFT code", "energy_above_hull_meV_per_atom": 0, "magnetic_order": "ferromagnetic", "kind_of_order_is_decided_in_this_method": false}, "notes_on_the_results": {"notes": ["Within 1.5 eV of the Fermi level the density of states, per eV and atom and averaged over about 0.1 eV, is highest (1.14) at +1.25 eV. Unaveraged, it is under 0.002, as in a gap or a very light band, from about −1.18 to −0.83 eV.", "The remaining notes are on the crystal's structure and ground state.", "The magnetic order is undecided, since the lowest states are too close to rank with confidence."]}, "run_times": {"this_property": ["Our DFT code, r²SCAN single point with density of states, 2 runs (5 atoms, 9×9×9 k-mesh, 17×17×17 k-mesh for the density of states, spin-polarised): 57 to 61 s each on 16 vCPUs (AMD EPYC).", "Of these, the runs added for the analysis of the shells (methods run: r²SCAN) used 16 vCPU-minutes.", "Of these, the runs added for the analysis of the Fermi level (methods run: r²SCAN) used 15 vCPU-minutes.", "A calculation may also rest on runs that weren't added for it."]}}